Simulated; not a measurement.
{"formula": "NiMn2N2", "space_group": "I4/mmm", "property": "magnetic ground state among collinear orders", "method": {"name": "r²SCAN", "program": "dft", "known_error": "On metals of V to Ni other than oxides and halides in our tests, it told rightly whether a magnet has a net moment or is an antiferromagnet in 82 of 96, made strong magnets' net moments 14% too large on average, and gave moments to 13 of 22 that have no magnetic order. Its competing phases and elements may have used any of our builds. Put on one zero, their energies agreed within 0.13 meV per atom in nine of ten, but about one magnetic run in fifty ended in another state."}, "notes": ["The moments are spins alone, and a site's is that within a sphere whose radius is about 0.4 of its atom's shortest bond.", "The polarisation is averaged over about 0.1 eV.", "Moments that are too large can reverse the polarisation's sign, as they do in iron.", "In our tests r²SCAN made most magnetic metals' net moments too large, a few by over half. A weak moment can be several times too large, and even a large one may not be real.", "r²SCAN's large moments on Mn made several metals' volumes over 5% too large in our tests."], "caution": "Some of these results are doubtful; see the notes after them.", "values": {"magnetic_order": "ferrimagnetic", "kind_of_order_is_decided_in_this_method": true, "net_moment_μB_per_formula_unit": 0.13, "magnetisation_T": 0.032, "site_moments_μB": {"Ni": 0.13, "Mn": [3.21, -3.21]}, "spin_polarisation_at_fermi_level_percent": 0, "list_of_orders": [{"order": "the ground state's order (spins opposed in all of the Mn–Mn pairs at 2.88 Å, half at 3.06 Å and all at 3.60 Å)", "energy_meV_per_magnetic_atom": -148}, {"order": "spins opposed in half of the Mn–Ni pairs at 2.72 Å, none of the Mn–Mn pairs at 2.88 Å, all at 3.06 Å, all at 3.60 Å and half of the Mn–Ni pairs at 4.08 Å", "energy_meV_per_magnetic_atom": -126}, {"order": "spins opposed in all of the Mn–Mn pairs at 2.88 Å, half at 3.06 Å and none at 3.60 Å", "energy_meV_per_magnetic_atom": -84}, {"order": "parallel spins (0.4 μB on Ni)", "energy_meV_per_magnetic_atom": 0}]}, "structure": {"cell": {"a": 2.874, "c": 11.785}, "sites": [["Ni", "2a", 0, 0, 0], ["Mn", "4e", 0, 0, 0.3475], ["N", "4e", 0, 0, 0.1587]], "relaxed_in": "r²SCAN", "starting_structure": "a calculated one from the Materials Project"}, "ground_state": {"method": "r²SCAN", "program": "dft", "energy_above_hull_meV_per_atom": 0}, "notes_on_the_results": {"notes": ["By their coarse meshes of k-points, the list's energies can be several meV off.", "The crystal's relaxation began in space group Pmmn with 10 atoms in the primitive cell, and ended within 0.03 Å of the higher symmetry of space group I4/mmm.", "Spins are opposed in all of the Mn–Mn pairs at 2.87 Å and in half at 3.07 Å. The pairs that N bridges at over 140° are Mn–N–Mn at 4.07 Å (176°), all parallel.", "This is the lowest state found from 13 collinear starts. The list's distances and energies, per Mn, are from rougher runs with fewer k-points, on the structure relaxed from parallel spins. With the two compared states relaxed and with the full k-points, this state lies 153 meV per Mn below parallel spins. The list leaves out further states, from −72 up.", "In its magnetic order, a distortion strains the crystal by up to 0.4%, which is averaged out in the structure that is given."]}}